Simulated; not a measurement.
{"formula": "Sr12Ag5In", "space_group": "Immm", "property": "electric field gradients and quadrupole couplings", "method": {"name": "r²SCAN", "program": "dft", "known_error": "In our tests on 74 crystals, 83 quadrupole couplings of various elements lay typically 10% from the measured ones, and within 25% four times in five, though small ones can be far off."}, "notes": ["The gradients are for atoms at rest. Vzz is the tensor's principal value of largest size. A coupling is the size of eQVzz/h, for the isotope's tabulated quadrupole moment Q (Stone, IAEA, INDC(NDS)-0833, 2021). A site's number counts its element's sites in the structure's order.", "Spin–orbit coupling is left out, which can move the gradients at and beside In. In our tests it moved some heavy elements' by next to nothing, and Bi's in Bi₂Se₃ by over half."], "caution": "Some of these results are doubtful; see the notes after them.", "values": {"sites": {"Sr1": {"Vzz_1e21_V_per_m2": -4.01, "asymmetry": 0.49, "isotope": "87Sr", "quadrupole_coupling_size_MHz": 29.6, "highest_NQR_line_MHz": 4.83}, "Sr2": {"Vzz_1e21_V_per_m2": -2.69, "asymmetry": 0.42, "isotope": "87Sr", "quadrupole_coupling_size_MHz": 19.8, "highest_NQR_line_MHz": 3.26}, "Sr3": {"Vzz_1e21_V_per_m2": -2.74, "asymmetry": 0.51, "isotope": "87Sr", "quadrupole_coupling_size_MHz": 20.2, "highest_NQR_line_MHz": 3.3}, "Ag1": {"Vzz_1e21_V_per_m2": -1.87, "asymmetry": 0.97}, "Ag2": {"Vzz_1e21_V_per_m2": 1.53, "asymmetry": 0.58}, "Ag3": {"Vzz_1e21_V_per_m2": 3.42, "asymmetry": 0.18}, "In": {"Vzz_1e21_V_per_m2": -6.56, "asymmetry": 0.71, "Vzz_axis": "along c", "isotope": "115In", "quadrupole_coupling_size_MHz": 122, "highest_NQR_line_MHz": 19.6}}}, "structure": {"cell": {"a": 10.535, "b": 11.034, "c": 11.807}, "sites": [["Sr", "8l", 0, 0.1865, 0.2446], ["Sr", "8m", 0.3066, 0, 0.336], ["Sr", "8n", 0.2807, 0.1782, 0], ["Ag", "2a", 0, 0, 0], ["Ag", "4g", 0, 0.3298, 0], ["Ag", "4j", 0.5, 0, 0.1212], ["In", "2c", 0.5, 0.5, 0]], "relaxed_in": "r²SCAN", "starting_structure": "a calculated one from the Alexandria database"}, "ground_state": {"method": "r²SCAN", "program": "dft", "energy_above_hull_meV_per_atom": 27, "magnetic_order": "none"}, "notes_on_the_results": {"notes": ["By Löwdin's projections, In's p orbital along the axis of Vzz holds 0.95 electrons, and the two across it 0.86 each on average. These counts move charge from anions to cations, so they compare only between sites with like neighbours, and to about 0.03 electron. In our tests an imbalance of under 0.2 electron followed the gradient poorly.", "At Sr1, Sr2, Sr3, Ag1, Ag2 and Ag3, a coarser mesh of k-points may change the gradient by up to a quarter, or by 0.04 × 10²¹ V/m² where it is small.", "Where the asymmetry is near 1, Vzz's sign and axis say little."]}, "run_times": {"this_property": ["r²SCAN single point with electric field gradients, 2 runs (18 atoms): 16 s (5×5×5 k-mesh) and 20 s (288 k-points) on 16 vCPUs (AMD EPYC).", "r²SCAN single point (18 atoms, 5×5×5 k-mesh): 28 s on 16 vCPUs (AMD EPYC).", "Together these used 17 vCPU-minutes."]}}